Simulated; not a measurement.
{"material": "amorphous C₈₄H₁₆ at 2.822 g/cm³", "family": "covalent amorphous films", "design": {"base": "C", "second": "H", "second_percent": 16, "third": null, "third_percent": 0, "fourth": null, "fourth_percent": 0, "packing": 90}, "nominal_atomic_percent": {"C": 84.0, "H": 16.0}, "method": "One cell of this glass, which learned potentials quenched from the melt and DFT then relaxed. One cell's values scatter about the glass's. Springs hindered gas molecules from forming while it was hot, and where there is Si they also hinder any O from bonding to C or H. The density is an input. So fast a quench leaves far more dangling bonds than a real film has, and the composition may really crystallise or unmix. VASP then calculated the cells in r²SCAN+rVV10 at one k-point, without spin. A cell counts as relaxed if no force is over 0.15 eV/Å. A learned potential proposes how the ions follow a strain or a field, and directions in which it slides are pinned. That can leave one cell's modulus a fifth too high. The moduli are Voigt's averages, an upper bound. Neighbours are counted within 0.4 Å of the sum of their covalent radii but not across four-membered rings, and their means are over the atoms other than hydrogen. The mean bond length averages each kind of bond's median, and leaves out bonds to hydrogen. The formation energy is from the elements' crystals and molecules, whose runs had their own cutoff and k-meshes, with no correction. The electrons' responses are plain r²SCAN's. The spectrum is of independent electrons on a finer mesh, with the empty bands raised by HSE06's shift. The index is at 633 nm, from ε∞ in a finite field, with that spectrum's dispersion. A defect's absorption can pull a cell's index below √ε∞.", "check_against_measurements": {"summary": "Against measurements on deposited films, at their measured densities, this method's mean error, and its root-mean-square error in a change, were: Young's modulus 15% high and 31% (9 cases, and 4 with no value); index 31% high and 76% (10 cases, and 7 with no value); dielectric constant κ 4% low and 23% (13 cases, and 1 with no value). Over amorphous materials of all sorts, they were 1% high and 2% for 50 bond lengths, and 1% high and 13% for 53 coordination numbers. The index did no better than predicting no change. No formation energy or thermal conductivity was compared.", "properties": {"Young's modulus": {"bar": "missed, with an error in a change of 31%, against a bar of 22% and 143% for predicting no change", "least_change_taken_as_resolved": "37%"}, "dielectric constant κ": {"bar": "missed, with an error in a change of 23%, against a bar of 15% and 40% for predicting no change", "least_change_taken_as_resolved": "27%"}, "mean bond length": {"bar": "missed, with an error in a change of 2.7% among films, against a bar of 2% and 22% for predicting no change", "least_change_taken_as_resolved": "4%"}, "mean coordination number": {"bar": "missed, with an error in a change of 13% (15% among films), against a bar of 10% and 69% for predicting no change", "least_change_taken_as_resolved": "17%"}}, "failed": {"refractive index": "an error in a change of 76%, against a bar of 3.5% and 18% for predicting no change"}}, "atoms_in_the_cell": {"C": 94, "H": 18}, "density_g_per_cm3": 2.822, "youngs_modulus_gpa": 527.925, "mean_coordination": 3.617, "mean_bond_length_angstrom": 1.515, "formation_energy_ev_per_atom": 0.458, "pressure_gpa": 13.778, "bulk_modulus_gpa": 308.074, "shear_modulus_gpa": 217.361, "hse06_gap_between_levels_at_gamma_ev": 0.341, "failures": ["It gave no response to a field. Its gap in r²SCAN is under 0.25 eV, which is too narrow for a finite field."], "structure_from_the_learned_potential": {"cubic_cell_side_angstrom": 8.772, "positions_angstrom": {"C": [[5.906, 4.114, 4.896], [3.369, 3.011, 2.988], [6.87, 6.143, 6.19], [7.185, 1.328, 3.088], [7.585, 7.157, 3.14], [0.7, 0.876, 4.425], [3.54, 8.51, 3.167], [2.177, 2.471, 1.182], [6.038, 2.356, 0.811], [6.038, 0.361, 2.829], [2.37, 7.742, 7.936], [7.911, 6.017, 8.479], [7.863, 5.523, 7.068], [5.828, 8.765, 1.404], [6.466, 0.403, 7.733], [3.093, 6.732, 5.727], [5.049, 8.19, 5.816], [3.514, 3.312, 1.349], [3.254, 2.888, 7.181], [7.351, 1.682, 4.396], [8.063, 7.511, 8.514], [3.068, 6.086, 2.202], [1.04, 5.097, 3.013], [2.244, 6.368, 4.688], [5.114, 6.034, 4.468], [7.458, 8.158, 7.459], [8.441, 7.26, 2.091], [2.488, 5.278, 7.578], [5.832, 3.722, 6.355], [4.909, 7.751, 1.293], [4.706, 2.923, 0.346], [0.36, 7.621, 5.783], [1.895, 1.115, 0.304], [1.955, 2.488, 2.739], [6.734, 0.964, 5.363], [6.376, 7.866, 3.571], [8.666, 5.187, 0.716], [2.314, 5.177, 0.303], [5.088, 8.472, 7.347], [1.944, 6.356, 1.181], [0.82, 2.972, 0.7], [2.583, 0.429, 7.725], [2.591, 6.703, 7.089], [8.651, 3.089, 1.904], [5.284, 6.695, 3.179], [5.057, 4.678, 7.229], [2.083, 0.888, 6.413], [4.935, 5.334, 0.889], [5.749, 5.551, 2.188], [6.432, 8.315, 5.148], [4.107, 7.276, 2.48], [6.544, 5.534, 4.834], [0.979, 4.334, 0.101], [4.073, 0.683, 7.958], [1.161, 0.164, 5.62], [1.452, 1.208, 3.213], [2.0, 8.753, 1.19], [6.795, 3.592, 0.324], [0.362, 3.358, 4.421], [8.108, 0.892, 0.875], [0.599, 6.02, 1.795], [5.163, 7.083, 7.852], [4.945, 6.737, 0.326], [0.889, 6.674, 4.783], [4.599, 0.807, 3.167], [7.68, 4.2, 1.424], [3.478, 4.303, 3.725], [1.163, 4.407, 7.378], [8.683, 2.094, 4.902], [4.63, 4.646, 4.315], [6.942, 5.004, 2.452], [7.534, 5.757, 3.693], [5.558, 2.395, 6.845], [8.19, 1.649, 2.148], [0.07, 4.797, 6.538], [5.399, 6.12, 6.809], [5.431, 4.274, 8.713], [0.441, 1.631, 0.006], [3.567, 4.373, 6.965], [0.81, 3.557, 3.007], [2.081, 7.596, 0.523], [4.447, 2.11, 3.324], [0.194, 4.468, 5.131], [4.568, 6.754, 5.648], [6.539, 0.924, 0.42], [0.168, 5.565, 4.159], [2.098, 0.027, 2.637], [2.599, 2.135, 6.079], [3.49, 4.876, 1.209], [6.446, 1.397, 6.67], [8.311, 8.163, 0.955], [7.481, 7.605, 6.065], [2.5, 5.458, 3.47], [4.424, 2.178, 7.788]], "H": [[3.42, 4.528, 5.909], [8.613, 2.139, 5.98], [2.562, 2.851, 8.009], [4.401, 0.153, 5.364], [1.55, 7.941, 3.033], [0.664, 7.235, 6.748], [1.428, 3.446, 6.972], [6.88, 3.827, 6.619], [3.326, 8.284, 4.206], [2.419, 2.625, 5.143], [0.212, 1.638, 7.716], [7.434, 3.378, 8.244], [6.491, 3.377, 4.359], [4.147, 0.507, 0.244], [5.357, 2.659, 3.415], [0.003, 0.155, 4.003], [6.061, 2.413, 1.881], [6.887, 6.005, 0.069]]}}, "structure_relaxed_by_dft": {"cubic_cell_side_angstrom": 8.772, "positions_angstrom": {"C": [[5.91, 4.115, 4.895], [3.355, 3.011, 2.99], [6.864, 6.145, 6.205], [7.174, 1.328, 3.088], [7.601, 7.162, 3.146], [0.674, 0.866, 4.441], [3.511, 8.527, 3.177], [2.175, 2.477, 1.177], [6.047, 2.354, 0.809], [6.022, 0.363, 2.839], [2.359, 7.751, 7.922], [7.917, 6.014, 8.473], [7.864, 5.513, 7.067], [5.81, 0.004, 1.42], [6.462, 0.404, 7.736], [3.094, 6.736, 5.72], [5.043, 8.198, 5.816], [3.518, 3.321, 1.372], [3.273, 2.896, 7.157], [7.336, 1.681, 4.386], [8.08, 7.515, 8.507], [3.07, 6.084, 2.204], [1.04, 5.096, 3.015], [2.241, 6.38, 4.677], [5.118, 6.03, 4.485], [7.499, 8.19, 7.443], [8.449, 7.252, 2.087], [2.483, 5.286, 7.57], [5.828, 3.741, 6.355], [4.895, 7.763, 1.305], [4.712, 2.937, 0.355], [0.345, 7.603, 5.781], [1.906, 1.118, 0.297], [1.944, 2.485, 2.727], [6.728, 0.955, 5.38], [6.385, 7.867, 3.588], [8.669, 5.181, 0.718], [2.323, 5.174, 0.297], [5.088, 8.477, 7.344], [1.953, 6.353, 1.176], [0.82, 2.968, 0.692], [2.586, 0.452, 7.731], [2.581, 6.709, 7.088], [8.654, 3.088, 1.897], [5.281, 6.696, 3.196], [5.054, 4.689, 7.237], [2.092, 0.893, 6.407], [4.937, 5.348, 0.898], [5.75, 5.562, 2.199], [6.445, 8.304, 5.152], [4.103, 7.281, 2.493], [6.542, 5.535, 4.844], [0.987, 4.328, 0.098], [4.081, 0.703, 7.961], [1.142, 0.178, 5.646], [1.346, 1.196, 3.162], [2.018, 8.748, 1.176], [6.792, 3.592, 0.324], [0.378, 3.344, 4.415], [8.121, 0.882, 0.875], [0.598, 6.018, 1.788], [5.134, 7.087, 7.858], [4.933, 6.748, 0.328], [0.884, 6.664, 4.773], [4.584, 0.812, 3.185], [7.68, 4.195, 1.421], [3.471, 4.301, 3.733], [1.163, 4.4, 7.375], [8.665, 2.098, 4.902], [4.625, 4.636, 4.317], [6.94, 5.003, 2.46], [7.534, 5.752, 3.696], [5.579, 2.413, 6.864], [8.251, 1.622, 2.177], [0.054, 4.766, 6.536], [5.395, 6.124, 6.818], [5.429, 4.284, 8.722], [0.443, 1.622, 0.002], [3.569, 4.386, 6.96], [0.816, 3.558, 2.999], [2.097, 7.595, 0.511], [4.439, 2.118, 3.332], [0.199, 4.453, 5.13], [4.567, 6.747, 5.654], [6.549, 0.923, 0.431], [0.171, 5.543, 4.16], [2.063, 0.017, 2.62], [2.646, 2.116, 6.039], [3.502, 4.88, 1.219], [6.447, 1.403, 6.683], [8.315, 8.148, 0.949], [7.49, 7.589, 6.056], [2.501, 5.464, 3.463], [4.433, 2.194, 7.796]], "H": [[3.448, 4.556, 5.901], [8.618, 2.148, 5.986], [2.576, 2.839, 7.982], [4.407, 0.165, 5.344], [1.538, 7.913, 3.008], [0.65, 7.202, 6.74], [1.437, 3.439, 6.985], [6.868, 3.87, 6.631], [3.287, 8.304, 4.215], [2.488, 2.584, 5.084], [0.22, 1.633, 7.708], [7.43, 3.391, 8.239], [6.491, 3.37, 4.362], [4.163, 0.523, 0.247], [5.359, 2.661, 3.394], [8.734, 0.138, 4.058], [6.086, 2.402, 1.881], [6.894, 5.988, 0.062]]}}, "run_times": ["melt and quenches on learned NEPs in LAMMPS, and an anneal on PET-MAD-S 1.6, 6 runs (112 to 113 atoms): 6,217 to 6,350 s each on 4 vCPUs (AMD EPYC).", "r²SCAN+rVV10 relaxation in VASP, 6 runs (112 to 113 atoms): 211 to 1,004 s each on 16 vCPUs (AMD EPYC, Intel Xeon).", "r²SCAN response to a field in VASP, with no result, 3 runs: 38 to 84 s each on 16 vCPUs (AMD EPYC, Intel Xeon).", "r²SCAN+rVV10 elastic constants in VASP, 6 runs (112 to 113 atoms): 419 to 752 s each on 16 vCPUs (AMD EPYC, Intel Xeon).", "HSE06 levels in VASP, 4 runs (112 to 113 atoms): 74 to 413 s each on 16 vCPUs (AMD EPYC, Intel Xeon).", "r²SCAN optical spectrum in VASP, 4 runs (112 to 113 atoms): 388 to 453 s each on 16 vCPUs (AMD EPYC).", "r²SCAN response to a field in VASP (113 atoms): 604 s on 16 vCPUs (Intel Xeon).", "r²SCAN+rVV10 force constants in VASP (113 atoms): 878 s on 16 vCPUs (Intel Xeon)."]}